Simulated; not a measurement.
{"film": "amorphous SiO₂ with one OH group to six Si", "gas": "NH₃", "bond": "Si–OH", "reaction": "Si–OH + NH₃ → Si–NH₂ + H₂O", "method": "Plane-wave PAW DFT in VASP 6.6.1, at Γ, in fixed periodic cells with one molecule and no spin. The learned potential PET-MAD, with D3(BJ), proposed paths from each bond's roomiest sides, chose the bonds that DFT repeats, and chose the optimiser's steps. r²SCAN+rVV10 converged every minimum and saddle on its own forces at 400 eV, and relaxed down both sides of each saddle. Vibrations, and the energies that an outcome or a doubt quotes, are also at those settings. The other energies are single points at those structures, at 600 eV and with harder PAW datasets for most non-metals, in r²SCAN+rVV10, r²SCAN, rev-vdW-DF2 and PBE0-D3(BJ), of which the last three may prefer other structures. The top and the products were also tried as a triplet and with opposed spins, in r²SCAN+rVV10.", "cells": "The film is modelled by 5 periodic cells, with no surface, which were chosen from 12 for a low energy and a wide gap. Each was built from chosen groups, with no dangling bond, by Wooten, Winer and Weaire's bond switching on our own rough springs, at a chosen 2.15 g/cm³, so its chemistry is assumed, and a deposited film has more defects. The learned potential PET-MAD-S 1.6 then relaxed each, with or without a brief anneal, and kept whichever of 60 or more local disturbances lowered it, and r²SCAN+rVV10 relaxed it to zero stress. This record uses 5 of them, with their atoms relaxed again in VASP.", "atoms_in_a_cell": {"Si": 36, "O": 75, "H": 6}, "check_against_measurements": "These reactions missed our check against the literature, which is thin, and covers only H₂O and H₂ at Si–O, Ge–O, Si–Si and Si–N. With zero-point energies, r²SCAN+rVV10's lowest energies of reaction were 0.5 to 1.6 eV under four measured enthalpies, in silica, a sodium silicate and amorphous silicon, with one sign right. That mean error of 1.1 eV, or 530% of their size, misses both our first mark of 35% and the looser 0.3 eV that replaced it. Looking afterwards, we found each measured value between our lowest and typical ones, so these quickly made cells' most strained bonds are probably weaker than those that such measurements see. Only two of three measured orders were right, as H₂ came out harder to free from silicon than from its nitride. Two barriers met their mark of 25% on average, which says little: H₂'s release from silicon was 36% too high, and SiO₂'s typical barrier for H₂O matched a value that a model only extrapolates from the growth of cracks.", "known_errors": "In 14 such reactions of small molecules, all four functionals put the top too low against CCSD(T), by 0.16 to 0.23 eV on average (12 to 18%). So their agreement doesn't bound the error, and a rate may be 10³ to 10⁴ times too high at 25 °C, though tunnelling would raise the true one. Their energies of reaction were 0.03 to 0.05 eV off (4 to 8%). At 26 bonds in films, none of them a sulphide or selenide, our second DFT code agreed in r²SCAN+rVV10 to about 0.01 eV (1 to 2%). So did a 2×2×2 mesh, but for In₂O₃ and silicon's Si–Si, where it was 0.05 to 0.08 eV higher (3 to 13%). The search can miss the molecule's lowest pose near a bond, which leaves a barrier too low. The rest is by the learned potential. In a cell twice as wide, tops moved by 0.05 eV on average (3%) and products by 0.08 eV (13%), mostly down. The choice of random bonds leaves a typical value unsure by about 0.2 eV (11% of a top, and 27% of an energy of reaction), and a lowest value depends on these cells' few most strained bonds. In eight cases of silicon's compounds with no metal, a search with twice the effort moved no lowest or median top or energy of reaction by over 0.07 eV (7% of their mean size).", "definitions": "The molecule H–Y splits across one of the film's bonds M–X, to give M–Y and X–H. Here M is Si, X is O, and Y is the molecule's N. Energies over the free gas include the strain of making room in a cell of fixed volume, which a surface would spare, and which can outweigh the bonds' own energies in a dense film or for a large molecule. The molecule reacts alone, inside the film. A second molecule, a surface, a charge or a radical can lower the barrier greatly. Other reactions, as where H goes to an atom that isn't bonded to M, weren't searched, and may be easier or end lower. These products too may lie lower once they have moved further apart. The top is the path's highest saddle, and the barrier counts from the lowest minimum found before it, which is usually the intact molecule near the bond or bound to M. Its way through the film to that minimum isn't included, and may be the slower step. The potential also proposed other forms of the molecule and of the products near the path's two ends, and the ways between those and the path weren't followed. The energy of reaction is that of the products' lowest form found, with the molecule that leaves taken to the gas. Where the film relaxed lower once the gas was taken away, energies count from that. Rates are for one bond, by harmonic transition-state theory, with no tunnelling or back reaction. Only the molecule, M, X and X's own H vibrate, none more softly than 60 cm⁻¹. A prefactor goes with the barrier as given, and so holds the zero-point term. The rate at 1 bar is the rate once there times the chance that a molecule is there, in equilibrium with an ideal gas, and free energies have each gas at 1 bar. The film needn't last at these temperatures.", "search": "The cells have 30 such bonds. The potential searched 30 at random. At the random ones it found a saddle at 30. Those counts aren't DFT's. At each bond with a barrier the potential then tried eight more poses of the intact molecule, and any in which the film had moved far or settled was passed over. DFT relaxed the lowest if it looked likely to add at least 0.08 eV and a tenth to the barrier, beyond any lasting change of the film at the path's start. ", "summary_eV": {"the lowest top over the free gas": {"r²SCAN+rVV10": 0.81, "r²SCAN": 1.06, "rev-vdW-DF2": 0.84, "PBE0-D3(BJ)": 0.84}, "the barrier at the bond with the lowest top": {"r²SCAN+rVV10": 1.4, "r²SCAN": 1.42, "rev-vdW-DF2": 1.37, "PBE0-D3(BJ)": 1.38}, "the lowest energy of reaction": {"r²SCAN+rVV10": 0.41, "r²SCAN": 0.46, "rev-vdW-DF2": 0.35, "PBE0-D3(BJ)": 0.32}, "a typical top over the free gas": {"r²SCAN+rVV10": 1.23, "r²SCAN": 1.46, "rev-vdW-DF2": 1.21, "PBE0-D3(BJ)": 1.26, "note": "It's over 3 bonds."}, "a typical barrier": {"r²SCAN+rVV10": 1.63, "r²SCAN": 1.63, "rev-vdW-DF2": 1.57, "PBE0-D3(BJ)": 1.6, "note": "It's over 3 bonds."}, "a typical energy of reaction": {"r²SCAN+rVV10": 0.48, "r²SCAN": 0.53, "rev-vdW-DF2": 0.44, "PBE0-D3(BJ)": 0.41, "note": "It's over 3 bonds."}}, "methods_agree_on": {"the sign of the lowest energy of reaction": true, "the sign of a typical energy of reaction": true, "the order of the bonds' tops": true, "the order of their energies of reaction": true}, "bonds": [{"cell": 1, "atoms_M_and_X": [1, 38], "chosen_for": "a low top", "outcome": "The path has 2 saddles. The barrier counts from another minimum of the molecule's, which lies 1.09 eV under the path's start.", "over_the_free_gas_and_the_bare_film_eV": {"before the top": {"r²SCAN+rVV10": -0.59, "r²SCAN": -0.36, "rev-vdW-DF2": -0.52, "PBE0-D3(BJ)": -0.54}, "top": {"r²SCAN+rVV10": 0.81, "r²SCAN": 1.06, "rev-vdW-DF2": 0.84, "PBE0-D3(BJ)": 0.84}, "products": {"r²SCAN+rVV10": 0.65, "r²SCAN": 0.7, "rev-vdW-DF2": 0.63, "PBE0-D3(BJ)": 0.56}}, "barrier_eV": {"r²SCAN+rVV10": 1.4, "r²SCAN": 1.42, "rev-vdW-DF2": 1.37, "PBE0-D3(BJ)": 1.38}, "r²SCAN+rVV10": {"zero-point_energies_to_add_eV": {"before the top": 0.08, "top": 0.05, "products": -0.02}, "top's_imaginary_wavenumber_with_the_rest_of_the_film_held_per_cm": 97, "each_step's_start,_saddle_and_end_over_the_path's_start,_at_the_search's_settings,_eV": [[0.0, 0.27, 0.27], [0.27, 0.31, -0.16]], "bare_film": {"M's_neighbours_Å": "O 1.61, O 1.62, O 1.62, O 1.63", "X's_neighbours_Å": "H 0.97, Si 1.61", "angles_at_X_from_M_degrees": [131], "distances_Å": {"M–X": 1.61}, "Bader_charges": {"M": 3.25, "X": -1.5}, "gap_at_Γ_eV": {"r²SCAN+rVV10": 6.21, "PBE0-D3(BJ)": 8.26}}, "before the top": {"distances_Å": {"M–X": 1.6, "M–Y": 3.68, "Y–H": 1.02, "X–H": 3.2}, "Bader_charges": {"M": 3.25, "X": -1.51, "Y": -1.22, "H": 0.43}, "Y's_neighbours_Å": "H 1.02, H 1.02, H 1.02", "gap_at_Γ_eV": {"r²SCAN+rVV10": 5.41, "PBE0-D3(BJ)": 7.34}}, "top": {"distances_Å": {"M–X": 2.86, "M–Y": 1.78, "Y–H": 1.26, "X–H": 1.21}, "Bader_charges": {"M": 3.22, "X": -1.36, "Y": -1.58, "H": 0.59}, "other_bonds_changed": {"made": {"Si–O(X)": 1}}, "gap_at_Γ_eV": {"r²SCAN+rVV10": 5.6, "PBE0-D3(BJ)": 7.59}}, "products": {"distances_Å": {"M–Y": 1.69}, "Bader_charges": {"M": 3.22, "Y": -1.64}, "Y's_neighbours_Å": "H 1.01, H 1.01, Si 1.69", "gap_at_Γ_eV": {"r²SCAN+rVV10": 4.94, "PBE0-D3(BJ)": 6.85}}, "rates": {"25 °C": {"log10_prefactor_per_s": 12.4, "log10_rate_once_there_per_s": -11.3, "log10_rate_at_1_bar_per_s": -11.3, "its_range_over_the_methods": [-14.0, -10.9], "free_energy_of_reaction_eV": 0.63}, "400 °C": {"log10_prefactor_per_s": 11.9, "log10_rate_once_there_per_s": 1.4, "log10_rate_at_1_bar_per_s": -2.0, "its_range_over_the_methods": [-3.9, -2.0], "free_energy_of_reaction_eV": 0.6}, "900 °C": {"log10_prefactor_per_s": 11.7, "log10_rate_once_there_per_s": 5.7, "log10_rate_at_1_bar_per_s": 0.8, "its_range_over_the_methods": [-0.3, 0.8], "free_energy_of_reaction_eV": 0.56}}}}, {"cell": 1, "atoms_M_and_X": [8, 39], "chosen_for": "being typical", "outcome": "The path has one saddle. The barrier counts from another minimum of the molecule's, which lies 0.51 eV under the path's start.", "over_the_free_gas_and_the_bare_film_eV": {"before the top": {"r²SCAN+rVV10": -0.18, "r²SCAN": 0.08, "rev-vdW-DF2": -0.15, "PBE0-D3(BJ)": -0.11}, "top": {"r²SCAN+rVV10": 1.23, "r²SCAN": 1.47, "rev-vdW-DF2": 1.23, "PBE0-D3(BJ)": 1.27}, "products": {"r²SCAN+rVV10": 0.51, "r²SCAN": 0.56, "rev-vdW-DF2": 0.48, "PBE0-D3(BJ)": 0.44}}, "barrier_eV": {"r²SCAN+rVV10": 1.41, "r²SCAN": 1.39, "rev-vdW-DF2": 1.38, "PBE0-D3(BJ)": 1.38}, "r²SCAN+rVV10": {"zero-point_energies_to_add_eV": {"before the top": 0.16, "top": -0.01, "products": -0.02}, "top's_imaginary_wavenumber_with_the_rest_of_the_film_held_per_cm": 949, "bare_film": {"M's_neighbours_Å": "O 1.61, O 1.61, O 1.61, O 1.62", "X's_neighbours_Å": "H 0.97, Si 1.61", "angles_at_X_from_M_degrees": [125], "distances_Å": {"M–X": 1.61}, "Bader_charges": {"M": 3.27, "X": -1.47}, "gap_at_Γ_eV": {"r²SCAN+rVV10": 6.21, "PBE0-D3(BJ)": 8.26}}, "before the top": {"distances_Å": {"M–X": 1.66, "M–Y": 2.09, "Y–H": 1.02, "X–H": 2.55}, "Bader_charges": {"M": 3.26, "X": -1.43, "Y": -1.32, "H": 0.46}, "Y's_neighbours_Å": "H 1.02, H 1.02, H 1.02, Si 2.09", "gap_at_Γ_eV": {"r²SCAN+rVV10": 5.69, "PBE0-D3(BJ)": 7.73}}, "top": {"distances_Å": {"M–X": 2.08, "M–Y": 1.8, "Y–H": 1.24, "X–H": 1.26}, "Bader_charges": {"M": 3.24, "X": -1.32, "Y": -1.53, "H": 0.57}, "gap_at_Γ_eV": {"r²SCAN+rVV10": 5.07, "PBE0-D3(BJ)": 7.05}}, "products": {"distances_Å": {"M–Y": 1.69}, "Bader_charges": {"M": 3.24, "Y": -1.65}, "Y's_neighbours_Å": "H 1.01, H 1.01, Si 1.69", "gap_at_Γ_eV": {"r²SCAN+rVV10": 4.89, "PBE0-D3(BJ)": 6.8}}, "atoms_about_M_at_the_top_Å": "Si(M) 0.00 0.00 0.00; O -1.16 0.04 1.12; O 0.48 -1.45 -0.57; O 1.27 0.34 1.04; N(Y) 0.17 1.47 -1.02; H(H) -0.86 1.05 -1.56; O(X) -1.53 0.00 -1.41; H 0.94 1.39 -1.68; H 0.29 2.36 -0.54; H -1.55 -0.57 -2.19; O -3.75 1.90 -1.75; O 0.68 3.28 -3.20; O -1.88 2.73 -3.36", "rates": {"25 °C": {"log10_prefactor_per_s": 15.7, "log10_rate_once_there_per_s": -8.1, "log10_rate_at_1_bar_per_s": -15.3, "its_range_over_the_methods": [-19.4, -15.3], "free_energy_of_reaction_eV": 0.49}, "400 °C": {"log10_prefactor_per_s": 14.4, "log10_rate_once_there_per_s": 3.9, "log10_rate_at_1_bar_per_s": -3.9, "its_range_over_the_methods": [-5.7, -3.9], "free_energy_of_reaction_eV": 0.46}, "900 °C": {"log10_prefactor_per_s": 14.0, "log10_rate_once_there_per_s": 8.0, "log10_rate_at_1_bar_per_s": 0.2, "its_range_over_the_methods": [-0.8, 0.2], "free_energy_of_reaction_eV": 0.41}}}}, {"cell": 3, "atoms_M_and_X": [1, 40], "chosen_for": "low products", "outcome": "The path has 2 saddles. The barrier counts from another minimum of the molecule's, which lies 0.41 eV under the path's start. The molecule rests on another atom than M, and the barrier includes its move from there, where it may split more easily.", "over_the_free_gas_and_the_bare_film_eV": {"before the top": {"r²SCAN+rVV10": -0.55, "r²SCAN": -0.32, "rev-vdW-DF2": -0.6, "PBE0-D3(BJ)": -0.53}, "top": {"r²SCAN+rVV10": 1.14, "r²SCAN": 1.39, "rev-vdW-DF2": 1.11, "PBE0-D3(BJ)": 1.16}, "products": {"r²SCAN+rVV10": 0.41, "r²SCAN": 0.46, "rev-vdW-DF2": 0.35, "PBE0-D3(BJ)": 0.32}}, "barrier_eV": {"r²SCAN+rVV10": 1.69, "PBE0-D3(BJ)": 1.69}, "r²SCAN+rVV10": {"zero-point_energies_to_add_eV": {"before the top": 0.17, "top": 0.03, "products": -0.02}, "top's_imaginary_wavenumber_with_the_rest_of_the_film_held_per_cm": 732, "each_step's_start,_saddle_and_end_over_the_path's_start,_at_the_search's_settings,_eV": [[0.0, 1.28, 1.15], [1.15, 1.25, 0.21]], "bare_film": {"M's_neighbours_Å": "O 1.62, O 1.62, O 1.63, O 1.64", "X's_neighbours_Å": "H 0.97, Si 1.62", "angles_at_X_from_M_degrees": [114], "distances_Å": {"M–X": 1.62}, "Bader_charges": {"M": 3.25, "X": -1.46}, "gap_at_Γ_eV": {"r²SCAN+rVV10": 6.12, "PBE0-D3(BJ)": 8.18}}, "before the top": {"distances_Å": {"M–X": 1.62, "M–Y": 3.81, "Y–H": 1.02, "X–H": 2.29}, "Bader_charges": {"M": 3.24, "X": -1.49, "Y": -1.31, "H": 0.47}, "Y's_neighbours_Å": "H 1.02, H 1.02, H 1.02, Si 2.00", "other_bonds_changed": {"made": {"Si–N(Y)": 1}}, "gap_at_Γ_eV": {"r²SCAN+rVV10": 5.62, "PBE0-D3(BJ)": 7.65}}, "top": {"distances_Å": {"M–X": 1.8, "M–Y": 1.87, "Y–H": 1.48, "X–H": 1.09}, "Bader_charges": {"M": 3.23, "X": -1.42, "Y": -1.52, "H": 0.63}, "gap_at_Γ_eV": {"r²SCAN+rVV10": 4.57, "PBE0-D3(BJ)": 6.47}}, "products": {"distances_Å": {"M–Y": 1.72}, "Bader_charges": {"M": 3.22, "Y": -1.6}, "Y's_neighbours_Å": "H 1.02, H 1.02, Si 1.72", "gap_at_Γ_eV": {"r²SCAN+rVV10": 5.64, "PBE0-D3(BJ)": 7.56}}, "atoms_about_M_at_the_top_Å": "Si(M) 0.00 0.00 0.00; O 1.07 0.24 1.24; O -0.23 1.17 -1.17; O 1.10 -0.93 -0.97; O(X) -1.02 -1.48 0.13; N(Y) -1.50 0.54 0.97; H(H) -1.58 -0.93 0.87; H -0.58 -2.35 0.33; H -2.26 0.88 0.39; H -1.38 1.22 1.72; Si 0.96 -1.27 -2.53; O 0.03 1.61 3.22; O 0.23 -3.71 0.46; H -0.02 -4.21 -0.34; O -2.35 -2.01 3.03; O -4.02 -1.39 1.09; Si -3.77 -1.28 2.68", "rates": {"25 °C": {"log10_prefactor_per_s": 14.9, "log10_rate_once_there_per_s": -13.7, "log10_rate_at_1_bar_per_s": -14.8, "its_range_over_the_methods": [-19.0, -14.4], "free_energy_of_reaction_eV": 0.4}, "400 °C": {"log10_prefactor_per_s": 13.7, "log10_rate_once_there_per_s": 1.0, "log10_rate_at_1_bar_per_s": -4.1, "its_range_over_the_methods": [-6.0, -3.9], "free_energy_of_reaction_eV": 0.38}, "900 °C": {"log10_prefactor_per_s": 13.3, "log10_rate_once_there_per_s": 6.0, "log10_rate_at_1_bar_per_s": -0.3, "its_range_over_the_methods": [-1.4, -0.2], "free_energy_of_reaction_eV": 0.36}}}}, {"cell": 4, "atoms_M_and_X": [7, 39], "chosen_for": "being typical", "outcome": "The path has one saddle.", "over_the_free_gas_and_the_bare_film_eV": {"top": {"r²SCAN+rVV10": 1.26, "r²SCAN": 1.48, "rev-vdW-DF2": 1.18, "PBE0-D3(BJ)": 1.28}, "products": {"r²SCAN+rVV10": 0.45, "r²SCAN": 0.5, "rev-vdW-DF2": 0.41, "PBE0-D3(BJ)": 0.37}}, "r²SCAN+rVV10": {"zero-point_energies_to_add_eV": {"before the top": 0.15, "top": 0.04, "products": -0.03}, "top's_imaginary_wavenumber_with_the_rest_of_the_film_held_per_cm": 155, "bare_film": {"M's_neighbours_Å": "O 1.61, O 1.62, O 1.62, O 1.64", "X's_neighbours_Å": "H 0.97, Si 1.61", "angles_at_X_from_M_degrees": [119], "distances_Å": {"M–X": 1.61}, "Bader_charges": {"M": 3.26, "X": -1.46}, "gap_at_Γ_eV": {"r²SCAN+rVV10": 6.03, "PBE0-D3(BJ)": 8.08}}, "before the top": {"distances_Å": {"M–X": 1.65, "M–Y": 2.07, "Y–H": 1.02, "X–H": 2.56}, "Bader_charges": {"M": 3.25, "X": -1.45, "Y": -1.26, "H": 0.45}, "Y's_neighbours_Å": "H 1.02, H 1.02, H 1.02, Si 2.07", "gap_at_Γ_eV": {"r²SCAN+rVV10": 5.83, "PBE0-D3(BJ)": 7.87}}, "top": {"distances_Å": {"M–X": 1.87, "M–Y": 1.81, "Y–H": 1.77, "X–H": 1.01}, "Bader_charges": {"M": 3.25, "X": -1.42, "Y": -1.54, "H": 0.68}, "gap_at_Γ_eV": {"r²SCAN+rVV10": 4.42, "PBE0-D3(BJ)": 6.32}}, "products": {"distances_Å": {"M–Y": 1.68}, "Bader_charges": {"M": 3.23, "Y": -1.67}, "Y's_neighbours_Å": "H 1.01, H 1.01, Si 1.68", "gap_at_Γ_eV": {"r²SCAN+rVV10": 4.97, "PBE0-D3(BJ)": 6.87}}, "atoms_about_M_at_the_top_Å": "Si(M) 0.00 0.00 0.00; O -1.54 -0.50 0.32; O 0.49 1.56 0.30; O 0.60 -0.57 1.54; N(Y) -0.35 0.22 -1.77; O(X) 1.36 -1.01 -0.79; H(H) 1.15 -0.72 -1.74; H -1.26 -0.10 -2.09; H -0.17 1.13 -2.17; H 2.28 -1.07 -0.45; Si 1.76 -1.54 2.03; O 3.09 -1.15 1.14; O 2.27 -0.65 -4.04", "rates": {"25 °C": {"log10_prefactor_per_s": 14.5, "its_range_over_the_methods": [-20.4, -15.4], "free_energy_of_reaction_eV": 0.41}, "400 °C": {"log10_prefactor_per_s": 13.7, "log10_rate_at_1_bar_per_s": -4.6, "its_range_over_the_methods": [-6.2, -4.0], "free_energy_of_reaction_eV": 0.38}, "900 °C": {"log10_prefactor_per_s": 13.5, "log10_rate_at_1_bar_per_s": -0.2, "its_range_over_the_methods": [-1.2, 0.1], "free_energy_of_reaction_eV": 0.33}}}}, {"cell": 4, "atoms_M_and_X": [27, 40], "chosen_for": "a low top", "outcome": "The path has one saddle. The barrier counts from another minimum of the molecule's, which lies 1.07 eV under the path's start. With the rest of the film held, the reacting atoms have no unstable vibration at the top, so their softest stands in for it, and any rate is rougher.", "over_the_free_gas_and_the_bare_film_eV": {"top": {"r²SCAN+rVV10": 0.9, "r²SCAN": 1.16, "rev-vdW-DF2": 0.83, "PBE0-D3(BJ)": 0.98}, "products": {"r²SCAN+rVV10": 0.58, "r²SCAN": 0.62, "rev-vdW-DF2": 0.55, "PBE0-D3(BJ)": 0.5}}, "barrier_eV": {"r²SCAN+rVV10": 1.44, "r²SCAN": 1.45, "rev-vdW-DF2": 1.21, "PBE0-D3(BJ)": 1.46}, "r²SCAN+rVV10": {"zero-point_energies_to_add_eV": {"before the top": 0.14, "top": 0.14, "products": -0.04}, "bare_film": {"M's_neighbours_Å": "O 1.61, O 1.62, O 1.62, O 1.63", "X's_neighbours_Å": "H 0.98, Si 1.61", "angles_at_X_from_M_degrees": [125], "distances_Å": {"M–X": 1.61}, "Bader_charges": {"M": 3.26, "X": -1.48}, "gap_at_Γ_eV": {"r²SCAN+rVV10": 6.03, "PBE0-D3(BJ)": 8.08}}, "before the top": {"distances_Å": {"M–X": 1.61, "M–Y": 3.58, "Y–H": 1.01, "X–H": 2.62}, "Bader_charges": {"M": 3.26, "X": -1.5, "Y": -1.22, "H": 0.45}, "Y's_neighbours_Å": "H 1.01, H 1.02, H 1.02", "gap_at_Γ_eV": {"r²SCAN+rVV10": 5.23, "PBE0-D3(BJ)": 7.15}}, "top": {"distances_Å": {"M–X": 2.29, "M–Y": 1.84, "Y–H": 1.03, "X–H": 1.94}, "Bader_charges": {"M": 3.23, "X": -1.33, "Y": -1.5, "H": 0.53}, "gap_at_Γ_eV": {"r²SCAN+rVV10": 4.45, "PBE0-D3(BJ)": 6.44}}, "products": {"distances_Å": {"M–Y": 1.68}, "Bader_charges": {"M": 3.23, "Y": -1.68}, "Y's_neighbours_Å": "H 1.01, H 1.02, Si 1.68", "gap_at_Γ_eV": {"r²SCAN+rVV10": 4.58, "PBE0-D3(BJ)": 6.47}}, "rates": {"25 °C": {"log10_prefactor_per_s": 12.5, "its_range_over_the_methods": [-17.1, -11.5], "free_energy_of_reaction_eV": 0.52}, "400 °C": {"log10_prefactor_per_s": 12.4, "log10_rate_at_1_bar_per_s": -3.3, "its_range_over_the_methods": [-5.2, -2.7], "free_energy_of_reaction_eV": 0.47}, "900 °C": {"log10_prefactor_per_s": 12.4, "log10_rate_at_1_bar_per_s": 0.1, "its_range_over_the_methods": [-1.0, 0.4], "free_energy_of_reaction_eV": 0.38}}}}, {"cell": 5, "atoms_M_and_X": [18, 37], "chosen_for": "being typical", "outcome": "The path has one saddle. The barrier counts from another minimum of the molecule's, which lies 0.82 eV under the path's start.", "over_the_free_gas_and_the_bare_film_eV": {"before the top": {"r²SCAN+rVV10": -0.58, "r²SCAN": -0.35, "rev-vdW-DF2": -0.45, "PBE0-D3(BJ)": -0.51}, "top": {"r²SCAN+rVV10": 1.19, "r²SCAN": 1.42, "rev-vdW-DF2": 1.21, "PBE0-D3(BJ)": 1.21}, "products": {"r²SCAN+rVV10": 0.48, "r²SCAN": 0.53, "rev-vdW-DF2": 0.44, "PBE0-D3(BJ)": 0.41}}, "barrier_eV": {"r²SCAN+rVV10": 1.77, "r²SCAN": 1.77, "rev-vdW-DF2": 1.66, "PBE0-D3(BJ)": 1.73}, "r²SCAN+rVV10": {"zero-point_energies_to_add_eV": {"before the top": 0.1, "top": 0.01, "products": -0.04}, "top's_imaginary_wavenumber_with_the_rest_of_the_film_held_per_cm": 1064, "bare_film": {"M's_neighbours_Å": "O 1.61, O 1.61, O 1.62, O 1.65", "X's_neighbours_Å": "H 0.97, Si 1.61", "angles_at_X_from_M_degrees": [123], "distances_Å": {"M–X": 1.61}, "Bader_charges": {"M": 3.26, "X": -1.47}, "gap_at_Γ_eV": {"r²SCAN+rVV10": 6.13, "PBE0-D3(BJ)": 8.2}}, "before the top": {"distances_Å": {"M–X": 1.61, "M–Y": 4.95, "Y–H": 1.02, "X–H": 3.35}, "Bader_charges": {"M": 3.26, "X": -1.46, "Y": -1.2, "H": 0.4}, "Y's_neighbours_Å": "H 1.02, H 1.02, H 1.02", "gap_at_Γ_eV": {"r²SCAN+rVV10": 5.14, "PBE0-D3(BJ)": 7.06}}, "top": {"distances_Å": {"M–X": 1.95, "M–Y": 1.8, "Y–H": 1.29, "X–H": 1.22}, "Bader_charges": {"M": 3.24, "X": -1.32, "Y": -1.56, "H": 0.57}, "gap_at_Γ_eV": {"r²SCAN+rVV10": 5.05, "PBE0-D3(BJ)": 7.02}}, "products": {"distances_Å": {"M–Y": 1.67}, "Bader_charges": {"M": 3.24, "Y": -1.68}, "Y's_neighbours_Å": "H 1.01, H 1.01, Si 1.67", "gap_at_Γ_eV": {"r²SCAN+rVV10": 4.72, "PBE0-D3(BJ)": 6.63}}, "rates": {"25 °C": {"log10_prefactor_per_s": 13.6, "log10_rate_once_there_per_s": -16.3, "log10_rate_at_1_bar_per_s": -16.3, "its_range_over_the_methods": [-19.1, -15.5], "free_energy_of_reaction_eV": 0.43}, "400 °C": {"log10_prefactor_per_s": 12.6, "log10_rate_once_there_per_s": -0.6, "log10_rate_at_1_bar_per_s": -4.1, "its_range_over_the_methods": [-5.8, -4.1], "free_energy_of_reaction_eV": 0.37}, "900 °C": {"log10_prefactor_per_s": 12.3, "log10_rate_once_there_per_s": 4.7, "log10_rate_at_1_bar_per_s": -0.1, "its_range_over_the_methods": [-1.1, -0.1], "free_energy_of_reaction_eV": 0.29}}}}], "run_times": ["r²SCAN+rVV10 relaxation of the film alone, in VASP, 5 runs (117 atoms): 204 to 357 s each on 16 vCPUs (AMD EPYC, Intel Xeon).", "a search for the reaction's paths with the learned potential PET-MAD and D3(BJ), 5 runs (121 atoms): 1,354 to 2,831 s each on 8 vCPUs (AMD EPYC).", "r²SCAN+rVV10 search for the saddle and its two sides, in VASP, with the learned potential PET-MAD choosing the steps, 6 runs (121 atoms): 1,661 to 4,356 s each on 16 vCPUs (AMD EPYC, Intel Xeon).", "r²SCAN+rVV10 relaxation of the products, in VASP, with the learned potential PET-MAD choosing the steps, 12 runs (118 atoms): 220 to 795 s each on 16 vCPUs (AMD EPYC, Intel Xeon).", "r²SCAN+rVV10 relaxation of the film once the gas is taken out, in VASP, with the learned potential PET-MAD choosing the steps, 7 runs (117 atoms): 195 to 802 s each on 16 vCPUs (AMD EPYC, Intel Xeon).", "a search for the molecule's other poses with the learned potential PET-MAD and D3(BJ), 6 runs (121 atoms): 103 to 161 s each on 4 vCPUs (AMD EPYC).", "r²SCAN+rVV10 relaxation of the intact molecule, in VASP, with the learned potential PET-MAD choosing the steps, 2 runs (121 atoms): 166 to 169 s each on 16 vCPUs (AMD EPYC).", "single points in r²SCAN+rVV10, then rev-vdW-DF2, then r²SCAN, then PBE0-D3(BJ), in VASP, 24 runs (3 to 121 atoms): 158 to 2,021 s each on 16 vCPUs (AMD EPYC, Intel Xeon).", "r²SCAN+rVV10 vibrations of the reacting atoms, by finite differences, in VASP, 24 runs (117 to 121 atoms): 1,012 to 3,570 s each on 16 vCPUs (AMD EPYC, Intel Xeon).", "r²SCAN+rVV10 single points with no spin, opposed spins and as a triplet, in VASP, 12 runs (118 to 121 atoms): 494 to 5,449 s each on 16 vCPUs (AMD EPYC, Intel Xeon).", "r²SCAN+rVV10 relaxation and vibrations of the free gas, in VASP, 2 runs (3 to 4 atoms): 507 to 650 s each on 16 vCPUs (Intel Xeon)."]}